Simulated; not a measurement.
{"formula": "LaCe3Ac4N8", "space_group": "R-3m", "property": "orbital make-up of the electronic states", "method": {"name": "r²SCAN, with Löwdin's projections of the states", "program": "our DFT code", "known_error": "In our tests on 61 crystals, our DFT code and VASP agreed within 0.05 eV on a centre and 1 point on a share nine times in ten, but another choice of orbitals often changes a share by 10 to 60% of itself, and typically moves a centre by 0.1 eV, or by 0.3 for an early metal's d and 0.7 for a metal's p."}, "notes": ["Our DFT code projects the states on free atoms' orbitals, made orthogonal by Löwdin's method, and our own script averages over energy, so counts and shares are approximate.", "A shell's centre is the mean energy of the middle 80% of its filled states, over all its element's atoms, and its marks are the means around their 10% and 90% points. Its count includes its share of the bonds, so a formally empty shell has one too.", "What a shell has below the lowest energy that is counted, as in the 2s bands of N, O and F, is left out, so its count can be short.", "Energies are from the Fermi level, and states are counted down to −12 eV. A shell may have gaps between its marks, so its centre is a mean and needn't be a level. Weight in a distant band can pull a mark far out, and the centre too.", "Densities of states are of both spins, and are converged to about 5%, except beside narrow peaks and in dips. Those at the Fermi level are averaged over about 0.1 eV, so beside a steep edge they take in its tail.", "Most metals' empty p shells aren't projected on, so their neighbours' counts and shares take in part of that weight.", "The d shells of La, Ce and Ac are wide enough to take in part of the neighbours' states, so their weight in the filled states and at the Fermi level can be too high.", "The f shell of La is empty in the free atom, so its count is mixed in from other states, and its weight in the filled states and at the Fermi level depends much on the projection.", "The f shell of Ac is empty in the free atom, so its count is mixed in from other states, and its weight in the filled states and at the Fermi level depends much on the projection.", "These states are calculated without spin–orbit coupling, which would split Ce 4f.", "The remaining notes are on the crystal's structure and ground state.", "r²SCAN leaves the 4f electron of trivalent Ce at the Fermi level, which can make an insulator a metal. A partly filled 4f shell has several states in r²SCAN, and a calculation can end in one that is up to 0.1 eV per atom above the lowest.", "r²SCAN can give a metal moments that are too large, or that the real one lacks, and can choose the wrong order."], "caution": "The crystal's structure or ground state is in some doubt; see the notes after the results.", "structure": {"cell": {"a": 7.501, "c": 18.507}, "sites": [["La", "3a", 0, 0, 0], ["Ce", "9e", 0.5, 0, 0], ["Ac", "3b", 0, 0, 0.5], ["Ac", "9d", 0.5, 0, 0.5], ["N", "6c", 0, 0, 0.2582], ["N", "18h", 0.1623, 0.8377, 0.591]], "relaxed_in": "r²SCAN", "starting_structure": "a calculated one from the Alexandria database"}, "values": {"filled_shells": {"La 5d": {"electrons_per_atom": 1.4, "centre_eV": -2.41, "lower_mark_eV": -3.5, "upper_mark_eV": -1.0}, "La 4f": {"electrons_per_atom": 0.2, "centre_eV": -2.02, "lower_mark_eV": -3.4, "upper_mark_eV": -1.1}, "Ce 5d": {"electrons_per_atom": 1.5, "centre_eV": -2.53, "lower_mark_eV": -3.6, "upper_mark_eV": -1.1}, "Ce 4f": {"electrons_per_atom": 1.0, "centre_eV": -0.9, "lower_mark_eV": -2.5, "upper_mark_eV": 0.0}, "Ac 6d": {"electrons_per_atom": 1.4, "centre_eV": -2.39, "lower_mark_eV": -3.6, "upper_mark_eV": -0.6}, "Ac 5f": {"electrons_per_atom": 0.3, "centre_eV": -2.39, "lower_mark_eV": -5.2, "upper_mark_eV": -1.3}, "N 2p": {"electrons_per_atom": 3.9, "centre_eV": -2.32, "lower_mark_eV": -3.4, "upper_mark_eV": -1.4}}, "states_at_the_fermi_level_per_eV_per_atom": 0.64, "mean_states_per_eV_per_atom_in_ranges_from_the_fermi_level": {"−1.5 to 0 eV": 0.35, "−0.3 to 0 eV": 0.49, "0 to 0.3 eV": 0.46, "0 to 1.5 eV": 1.56}, "shares_at_the_fermi_level_percent": {"Ce 4f": 74, "Ac 6d": 13, "Ce 5d": 6, "N 2p": 3, "La 5d": 2, "Ac 5f": 2}, "states_at_the_fermi_level_per_eV_per_atom_of_its_element": {"La 5d": 0.21, "La 4f": 0.031, "Ce 5d": 0.2, "Ce 4f": 2.53, "Ac 6d": 0.33, "Ac 5f": 0.042, "N 2p": 0.033}}, "ground_state": {"method": "r²SCAN", "program": "our DFT code", "energy_above_hull_meV_per_atom": 33, "magnetic_order": "ferromagnetic", "kind_of_order_is_decided_in_this_method": false}, "notes_on_the_results": {"notes": ["Within 1.5 eV of the Fermi level the density of states, per eV and atom and averaged over about 0.1 eV, is highest (3.96) at +1.20 eV. It stays above half of that from +0.98 to +1.48 eV. Within 1.5 eV of the Fermi level it is lowest (0.035) at −0.75 eV.", "The remaining notes are on the crystal's structure and ground state.", "The magnetic order is undecided, since the lowest states are too close to rank with confidence."]}, "run_times": {"this_property": ["Our DFT code, r²SCAN single point with density of states, 2 runs (16 atoms, 11×11×11 k-mesh for the density of states, spin-polarised): 2.9 min (6×6×6 k-mesh) and 3.3 min (9×9×9 k-mesh) on 16 vCPUs (Intel Xeon)."]}}